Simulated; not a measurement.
{"formula": "BaIr4Ge6", "space_group": "Fmm2", "property": "Bader charges", "method": {"name": "r²SCAN, with Bader's analysis of the density", "program": "our DFT code", "known_error": "In our tests on over 100 crystals, our DFT code's and VASP's mean charges of an element differed by 0.01 e in the median, and by about 0.3 e at most, in perchlorates, where our DFT code's match a calculation with all the electrons."}, "notes": ["Sites are numbered by element in the order of the structure's list, and are given only where an element's atoms differ by 0.05 e or more.", "A Bader charge is not an oxidation state: in a salt it's usually smaller, and in an alloy it also counts how the atoms share the space.", "Our own script averages the atoms' charges, and gives any maximum of the density on a bond between two like atoms of a non-metal or metalloid to those atoms.", "Electrons between the atoms, as in an electride, count as an atom's unless the density has a maximum there.", "The values leave out spin–orbit coupling."], "values": {"mean_charges_e": {"Ba": 1.24, "Ir": -0.84, "Ge": 0.36}, "charges_of_unlike_sites_e": {"Ir1": -0.87, "Ir2": -0.81, "Ge1": 0.32, "Ge2": 0.41, "Ge3": 0.35}, "mean_basin_volumes_Å3": {"Ba": 22.1, "Ir": 20.5, "Ge": 16.9}}, "structure": {"cell": {"a": 9.22, "b": 9.957, "c": 8.94}, "sites": [["Ba", "4a", 0, 0, 0], ["Ir", "8c", 0, 0.1801, 0.4172], ["Ir", "8d", 0.1648, 0, 0.5996], ["Ge", "8b", 0.25, 0.25, 0.0016], ["Ge", "8c", 0, 0.1793, 0.6998], ["Ge", "8d", 0.1693, 0, 0.3145]], "relaxed_in": "r²SCAN", "starting_structure": "a calculated one from the Alexandria database"}, "ground_state": {"method": "r²SCAN", "program": "our DFT code", "energy_above_hull_meV_per_atom": 58, "magnetic_order": "none"}, "run_times": {"this_property": ["Our DFT code, r²SCAN single point with Bader charges (11 atoms, 432 k-points): 88 s on 4 vCPUs (Intel Xeon)."]}}